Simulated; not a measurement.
{"formula": "K2Cl3F6", "space_group": "P-1", "property": "Bader charges", "method": {"name": "r²SCAN, with Bader's analysis of the density", "program": "our DFT code", "known_error": "In our tests on over 100 crystals, our DFT code's and VASP's mean charges of an element differed by 0.01 e in the median, and by about 0.3 e at most, in perchlorates, where our DFT code's match a calculation with all the electrons."}, "notes": ["Sites are numbered by element in the order of the structure's list, and are given only where an element's atoms differ by 0.05 e or more.", "A Bader charge is not an oxidation state: in a salt it's usually smaller, and in an alloy it also counts how the atoms share the space.", "Our own script averages the atoms' charges, and gives any maximum of the density on a bond between two like atoms of a non-metal or metalloid to those atoms.", "The remaining notes are on the crystal's structure and ground state.", "r²SCAN can choose the wrong magnetic order, or give one to a crystal that really has none."], "caution": "The crystal's structure or ground state is in some doubt; see the notes after the results.", "structure": {"cell": {"a": 4.589, "b": 6.974, "c": 7.365, "alpha": 67.42, "beta": 83.79, "gamma": 78.69}, "sites": [["K", "2i", 0.2951, 0.4795, 0.7995], ["Cl", "1a", 0, 0, 0], ["Cl", "2i", 0.342, 0.0098, 0.3309], ["F", "2i", 0.1727, 0.7277, 0.0347], ["F", "2i", 0.2659, 0.2985, 0.2259], ["F", "2i", 0.4143, 0.7249, 0.4289]], "relaxed_in": "r²SCAN", "starting_structure": "a calculated one from the Alexandria database"}, "values": {"mean_charges_e": {"K": 0.92, "Cl": 0.51, "F": -0.56}, "charges_of_unlike_sites_e": {"Cl1": 0.45, "Cl2": 0.54}, "mean_basin_volumes_Å3": {"K": 19.5, "Cl": 23.5, "F": 15.3}}, "ground_state": {"method": "r²SCAN", "program": "our DFT code", "energy_above_hull_meV_per_atom": 27, "magnetic_order": "antiferromagnetic", "kind_of_order_is_decided_in_this_method": false}, "notes_on_the_results": {"notes": ["The basins leave out 6% of the cell, where the density is under 0.001 electrons per bohr³.", "The remaining notes are on the crystal's structure and ground state.", "The crystal's relaxation began in space group C2/c with 22 atoms in the primitive cell, and didn't keep that symmetry.", "The magnetic order is undecided, since the lowest states are too close to rank with confidence.", "In r²SCAN, a gap as narrow as this crystal's is often half the real one, or less."]}, "run_times": {"this_property": ["Our DFT code, r²SCAN single point with Bader charges (44 atoms, 60 k-points, spin-polarised): 2.6 min on 16 vCPUs (Intel Xeon)."]}}